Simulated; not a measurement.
{"formula": "YAu3F12", "space_group": "R-3c", "property": "band gap under pressure", "method": {"name": "r²SCAN, from cells of slightly less and more volume with the shape and atoms relaxed, at 0 K", "program": "dft", "known_error": "In our tests of r²SCAN on nine mostly stiff crystals without moments, the gap's dE/d ln V was on average 1.0 eV from the measured one and its dE/dP 7 meV per GPa, though a soft crystal's error per GPa can be many times that."}, "notes": ["The slopes leave out spin–orbit coupling, which can change them.", "The remaining notes are on the crystal's structure and ground state.", "In our tests on compounds of Rh, Ir, Pd, Pt or Au with oxygen or a halogen, the gap in r²SCAN was typically 30 to 50% narrower than HSE06's, which may itself be too wide.", "With spin–orbit coupling a gap in r²SCAN is usually too narrow, so it needn't be nearer the real one than the gap without."], "caution": "The crystal's structure or ground state is in some doubt; see the notes after the results.", "structure": {"cell": {"a": 10.261, "c": 16.02}, "sites": [["Y", "6a", 0, 0, 0.25], ["Au", "18e", 0.4143, 0, 0.25], ["F", "18e", 0.2239, 0, 0.25], ["F", "18e", 0.5998, 0, 0.25], ["F", "36f", 0.0138, 0.1593, 0.8563]], "relaxed_in": "r²SCAN", "starting_structure": "a guess, made by putting other elements into another crystal's structure, and relaxing or resizing it with learned potentials"}, "values": {"gap_slope_with_pressure_meV_per_GPa": 31.4, "gap_slope_with_log_volume_eV": -1.41, "least_direct_gap_slope_with_log_volume_eV": -1.41, "hydrostatic_bulk_modulus_GPa": 45.0}, "ground_state": {"method": "r²SCAN", "program": "dft", "energy_above_hull_meV_per_atom": 3, "band_gap_eV": 2.61, "band_gap_with_spin_orbit_eV": 2.5, "magnetic_order": "none"}, "notes_on_the_results": {"notes": ["With 2% less and more volume (steps of 0.02 in ln V), and the shape and atoms relaxed, the pressure changes by +0.93 and −0.87 GPa, which is a bulk modulus of 45.0 GPa. Each 1% of volume changes a by 0.13% and c by 0.75%.", "The r²SCAN gap changes by +29 meV when squeezed and by −28 meV when stretched, so dE/d ln V is −1.41 eV and dE/dP is 31.4 meV per GPa.", "The gap stays direct, so the least direct gap has nearly the same slope.", "The remaining notes are on the crystal's structure and ground state.", "The ground state's band edges weren't searched for again with spin–orbit coupling, so its gap with that may be too wide."]}, "run_times": {"this_property": ["r²SCAN relaxation in a fixed cell, 5 runs (32 atoms, 108 k-points): from 17 s (2 steps) to 60 s (3 steps) on 16 vCPUs, summing to 3.0 min.", "r²SCAN single point with band energies, 3 runs (32 atoms, 3×3×3 k-mesh, bands at 24 k-points): 13 to 20 s each on 16 vCPUs (Intel Xeon), summing to 47 s.", "Together these used 61 vCPU-minutes."]}}